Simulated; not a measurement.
{"formula": "Mg2NiIn2", "space_group": "I4_1/amd", "property": "electric field gradients and quadrupole couplings", "method": {"name": "r²SCAN", "program": "our DFT code", "known_error": "In our tests on 74 crystals, 83 quadrupole couplings of various elements lay typically 10% from the measured ones, and within 25% four times in five, though small ones can be far off."}, "notes": ["The gradients are for atoms at rest. Vzz is the tensor's principal value of largest size. A coupling is the size of eQVzz/h, for the isotope's tabulated quadrupole moment Q (Stone, IAEA, INDC(NDS)-0833, 2021).", "Spin–orbit coupling is left out, which can move the gradients at and beside In. In our tests it moved some heavy elements' by next to nothing, and Bi's in Bi₂Se₃ by over half.", "The gradient at Ni is less sure than the known error says. In our repeats of gradients over 0.3 × 10²¹ V/m² that passed our other checks, our DFT code's and VASP's sizes differed by over a quarter at 17 of 48 sites of Ni and 12 of 44 of Ir, against 4% of all others."], "caution": "Some of these results are doubtful; see the notes after them.", "structure": {"origin_choice": 2, "cell": {"a": 4.367, "c": 21.392}, "sites": [["Mg", "8e", 0, 0.25, 0.1955], ["Ni", "4a", 0, 0.75, 0.125], ["In", "8e", 0, 0.25, 0.0571]], "relaxed_in": "r²SCAN", "starting_structure": "a calculated one from the Alexandria database"}, "values": {"sites": {"Mg": {"Vzz_1e21_V_per_m2": 1.03, "asymmetry": 0.89, "isotope": "25Mg", "quadrupole_coupling_size_MHz": 4.97, "highest_NQR_line_MHz": 1.34}, "Ni": {"Vzz_1e21_V_per_m2": 1.19, "asymmetry": 0.0, "isotope": "61Ni", "quadrupole_coupling_size_MHz": 4.66, "highest_NQR_line_MHz": 2.33}, "In": {"Vzz_1e21_V_per_m2": -11.7, "asymmetry": 0.09, "Vzz_axis": "at right angles to c", "isotope": "115In", "quadrupole_coupling_size_MHz": 218, "highest_NQR_line_MHz": 36.3}}}, "ground_state": {"method": "r²SCAN", "program": "our DFT code", "energy_above_hull_meV_per_atom": 63, "magnetic_order": "none"}, "notes_on_the_results": {"notes": ["Among the atoms of In, Vzz lies along 2 different directions.", "By Löwdin's projections, In's p orbital along the axis of Vzz holds 0.95 electrons, and the two across it 0.88 each on average. These counts move charge from anions to cations, so they compare only between sites with like neighbours, and to about 0.03 electron. In our tests an imbalance of under 0.2 electron followed the gradient poorly.", "At Mg and Ni, a coarser mesh of k-points may change the gradient by up to a quarter, or by 0.04 × 10²¹ V/m² where it is small.", "Where the asymmetry is near 1, Vzz's sign and axis say little."]}, "run_times": {"this_property": ["Our DFT code, r²SCAN single point with electric field gradients, 2 runs (10 atoms): 7 s (1,125 k-points) and 32 s (2,048 k-points) on 16 vCPUs.", "Our DFT code, r²SCAN single point (10 atoms, 512 k-points): 50 s on 4 vCPUs (Intel Xeon).", "Together these used 14 vCPU-minutes."]}}